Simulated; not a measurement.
{"formula": "NaCo2AlF8", "space_group": "P2/m", "property": "relaxed structure and formation energy", "method": {"name": "r²SCAN+U (U = 2.3 eV on Co)", "program": "dft", "known_error": "On oxides and halides with a U in our tests, it missed measured formation enthalpies by 0.03 eV per atom and volumes by 1% on average. Its competing phases and elements may have used any of our builds. Put on one zero, their energies agreed within 0.13 meV per atom in nine of ten, but about one magnetic run in fifty ended in another state."}, "notes": ["A learned potential took the relaxation's first steps, and DFT finished it. No distortion of lower symmetry was looked for, except any that an order of spins or orbitals brings, so the crystal may be unstable against one.", "The hull is built from a list of measured and predicted phases of these elements, in the same method. Most of those were relaxed by a learned potential and then loosely by DFT, which in a few left the potential's cell as it was.", "The energies of the metals with a U, and of O₂, F₂ and Cl₂, each have a shift that is fitted to measured formation enthalpies.", "In our tests on fluorides of Cr and Co, the method favoured the metal's higher valence by about 0.2 eV per metal atom, which bears on the energy above the hull.", "A label such as F1 counts that element's sites, in the structure's order.", "The formation energy is relative to bcc Na, Co's fitted energy, fcc Al and F₂'s fitted energy.", "Our list of phases has no other structure of this formula, so none was compared.", "Its gap is called direct or indirect in the zone of the magnetic cell, which is twice as large as the crystal's primitive cell and folds its bands.", "In our tests on five chlorides and bromides, the gap in r²SCAN with a U was up to 1.5 eV too narrow. We have tested no fluoride, whose gap may be several eV too narrow.", "r²SCAN+U can choose the wrong magnetic order, or give one to a crystal that really has none.", "With a U, an order of the d orbitals can distort a crystal far more than it really does."], "caution": "Some of these results are doubtful; see the notes after them.", "values": {"formation_energy_eV_per_atom": -2.961, "energy_above_hull_meV_per_atom": 35, "band_gap_eV": 4.04, "gap_is_direct": true, "least_direct_gap_eV": 4.04, "density_g_per_cm3": 3.86, "volume_Å3_per_atom": 11.46, "magnetic_order": "antiferromagnetic", "kind_of_order_is_decided_in_this_method": true, "net_moment_μB_per_formula_unit": 0.0, "dimensions_of_bonding": 3, "is_polar": false, "nearest_neighbours_Å": {"Al–F": 1.8, "Co–F": 2.01, "Na–F": 2.11}, "neighbours": {"Na": "6 F (2 at 2.11 and 4 at 2.24 Å) [NaF₆ octahedron, angles 67 to 113°]", "Co": "6 F (2 at 2.01, 2 at 2.05 and 2 at 2.13 Å) [CoF₆ octahedron, angles 75 to 100°]", "Al": "6 F (4 at 1.80 and 2 at 1.88 Å) [AlF₆ octahedron]", "F1": "2 Co at 2.01 Å and 1 Na at 2.11 Å", "F2": "1 Al at 1.88 Å and 2 Co at 2.13 Å", "F3": "1 Al at 1.80 Å, 1 Co at 2.05 Å and 1 Na at 2.24 Å"}, "shortest_distances_of_other_pairs_Å": {"Co–Co": 3.13, "Na–Al": 3.16, "Co–Al": 3.63, "Na–Co": 3.64}, "lowest_mixture_of_other_formulas": [{"formula": "CoF2", "space_group": "P4_2/mnm", "share_of_atoms": 0.5, "formation_energy_eV_per_atom": -2.363, "structure_is_from": "the Materials Project"}, {"formula": "Na5Al3F14", "space_group": "P4/mnc", "share_of_atoms": 0.367, "formation_energy_eV_per_atom": -3.534, "structure_is_from": "the Materials Project"}, {"formula": "AlF3", "space_group": "R-3c", "share_of_atoms": 0.133, "formation_energy_eV_per_atom": -3.886, "structure_is_from": "the Materials Project"}], "energy_above_that_mixture_meV_per_atom": 35}, "structure": {"cell": {"a": 4.647, "b": 6.322, "c": 4.682, "beta": 90.85}, "sites": [["Na", "1a", 0, 0, 0], ["Co", "2l", 0.5, 0.2525, 0.5], ["Al", "1b", 0, 0.5, 0], ["F", "2m", 0.3293, 0, 0.6947], ["F", "2n", 0.2845, 0.5, 0.7202], ["F", "4o", 0.1885, 0.2952, 0.1923]], "relaxed_in": "r²SCAN+U (U = 2.3 eV on Co)", "before_relaxation": {"source": "a calculated one from the Alexandria database", "space_group": "Cmmm", "cell": {"a": 6.611, "b": 6.781, "c": 6.394}, "sites": [["Na", "2a", 0, 0, 0], ["Co", "4l", 0, 0.5, 0.2511], ["Al", "2d", 0, 0, 0.5], ["F", "4i", 0, 0.3175, 0], ["F", "4j", 0, 0.2802, 0.5], ["F", "8o", 0.192, 0, 0.2968]]}}, "notes_on_the_results": {"notes": ["The crystal's relaxation began in space group Cmmm with 12 atoms in the primitive cell, and didn't keep that symmetry.", "Through its 6 F, Na shares edges with 2 Al, and corners with 8 Co. Through its 6 F, Co shares edges with 2 Co, and corners with 4 Na and 4 Al. Through its 6 F, Al shares edges with 2 Na, and corners with 8 Co.", "Occupations of the d shells' natural orbitals, out of 1 for each spin, with U = 2.3 eV on Co: Co, majority 1.00 × 5 and minority 1.00 × 2, 0.08 × 2, 0.03.", "The electrons with a U may settle in several states, and this is the lowest that a search found in this cell. The orbitals with a U have less symmetry than the starting structure, and the atoms were free to follow."]}, "run_times": {"relaxation_and_ground_state": ["The learned potential PET-OMat, first guess at the structure, which DFT may not use (12 atoms): 9 s on 4 vCPUs (Intel Xeon).", "r²SCAN+U single point, 28 runs: from 6 s (12 atoms, 54 k-points, light settings) to 32 s (12 atoms, 72 k-points, spin-polarised) on 4 vCPUs, summing to 6.5 min.", "r²SCAN+U single point (24 atoms, 128 k-points, spin-polarised): 23 s on 16 vCPUs (Intel Xeon).", "r²SCAN+U search for the lowest filling of the orbitals, 3 runs (spin-polarised, light settings): from 21 s (24 atoms, 12 k-points) to 2.6 min (12 atoms, 24 k-points) on 4 vCPUs (Intel Xeon), summing to 4.1 min.", "r²SCAN+U relaxation, 5 runs (12 atoms, spin-polarised): from 8 s (72 k-points, 6 steps) to 24 s (256 k-points, 4 steps) on 16 vCPUs, summing to 70 s.", "r²SCAN+U single point with band energies, 2 runs (24 atoms, 128 k-points, spin-polarised): 22 s (bands at 38 k-points) and 49 s (bands at 96 k-points) on 16 vCPUs (Intel Xeon).", "Together these used 87 vCPU-minutes."]}}